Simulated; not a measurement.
{"formula": "TmMoO4Cl", "space_group": "C2/m", "property": "lattice thermal conductivity", "of": {"temperature_K": 300}, "method": {"name": "the phonons' Boltzmann equation by relaxation times, with three-phonon and isotope scattering, and wave-like tunnelling between branches, on forces from r²SCAN", "program": "Our DFT code and phono3py 4.13, with our own scripts for the force constants", "known_error": "In our tests near 300 K, some in PBEsol, crystals that were too anharmonic for this method or had imaginary modes came out at 0.3 to 4 times the measured value."}, "notes": ["The crystal is taken as perfectly ordered, and any mixing of its elements on one kind of site, as in a solid solution, would usually lower the conductivity, and greatly if their masses differ widely.", "Wavevectors q are in the reciprocal axes of the conventional cell.", "Our tests of these vibrations against measurement had no crystal with a partly filled 4f shell in the core.", "The remaining notes are on the crystal's structure and ground state.", "Tm is calculated as trivalent, with its 4f electrons held in the core, so their moment and levels are left out. Its PAW file is pslibrary's, regenerated with an added f projector that was set by agreement with VASP.", "Tm's empty 4f level may really lie below the conduction band, and narrow the gap.", "The gap in r²SCAN is usually too narrow, unless a real 4f level lies inside it."], "caution": "Some of these results are doubtful; see the notes after them.", "values": {"conductivity_W_per_m_K": null}, "structure": {"cell": {"a": 10.124, "b": 7.128, "c": 6.766, "beta": 107.53}, "sites": [["Tm", "4i", 0.2229, 0, 0.1105], ["Mo", "4i", 0.3626, 0, 0.7314], ["O", "4i", 0.2958, 0, 0.4626], ["O", "4i", 0.456, 0, 0.1973], ["O", "8j", 0.2013, 0.3081, 0.1541], ["Cl", "4i", 0.0091, 0, 0.7648]], "relaxed_in": "r²SCAN", "starting_structure": "a calculated one from the Materials Project"}, "ground_state": {"method": "r²SCAN", "program": "our DFT code", "energy_above_hull_meV_per_atom": 0, "magnetic_order_without_4f_moments": "none"}, "notes_on_the_results": {"notes": ["The conductivity isn't settled, since the fitted force constants give imaginary phonons, among them one of 12i cm⁻¹ at q = (2/3, 0, −1/6) (in the Brillouin zone of C2/m), moving the atoms mostly along b, with 35% of its kinetic energy on Tm, 31% on Mo and 30% on O (12% on O3 and 12% on O1), so the crystal may be unstable at 0 K in this method, though the error from the fit or the k-points can be as large in a soft mode.", "With the imaginary modes simply left out, phono3py gives 2.0 W/(m K) at 300 K, as a mean over directions, with principal values from 1.7 to 2.5. That is by relaxation times and tunnelling, and without four-phonon scattering. It may be far off, and counts as no value. In our test in DFT, five real crystals with modes of up to 110i cm⁻¹ came out at 0.3 to 1.9 times their measured conductivities.", "The 4f levels that are held in the core, which scatter phonons in a real crystal, are left out. An element's sites are numbered in the order in which the structure lists them.", "A separate calculation of its harmonic spectrum, by frozen waves, found no imaginary mode at its own wavevectors."]}, "run_times": {"this_property": ["Drawing of randomly displaced supercells: 2 s on 4 vCPUs (AMD EPYC).", "Our DFT code, r²SCAN single point, 56 runs: from 9 s (70 atoms, 4 k-points) to 26 s (70 atoms, 9 k-points) on 16 vCPUs (AMD EPYC), summing to 11 min.", "Our DFT code, r²SCAN single point, 48 runs: from 16 s (42 atoms, 4 k-points) to 30 s (42 atoms, 2×2×2 k-mesh) on 4 vCPUs (AMD EPYC), summing to 19 min.", "Our DFT code, r²SCAN DFPT permittivity and Born charges with their ground state (14 atoms, 48 k-points): 75 s on 16 vCPUs (AMD EPYC).", "phono3py, harmonic phonons, after a fit of force constants to given forces (14 atoms, 630 q-points): 71 s on 16 vCPUs (AMD EPYC).", "phono3py, phonon Boltzmann transport by relaxation times with three-phonon scattering, after a fit of force constants to given forces (14 atoms, 630 q-points): 4.0 min on 16 vCPUs (Intel Xeon).", "Together these used 6.0 vCPU-hours."]}}